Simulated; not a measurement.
{"formula": "CaIr3Ga2", "space_group": "P6/mmm", "property": "relaxed structure and formation energy", "method": {"name": "r²SCAN", "program": "our DFT code", "known_error": "On alloys and other crystals with few anions or none in our tests, it missed measured formation enthalpies by 0.05 eV per atom and volumes by 1.5% on average. Its competing phases and elements may have used any of our builds. Put on one zero, their energies agreed within 0.13 meV per atom in nine of ten, but about one magnetic run in fifty ended in another state."}, "notes": ["A learned potential took the relaxation's first steps, and DFT finished it. No distortion of lower symmetry was looked for, except any that an order of spins or orbitals brings, so the crystal may be unstable against one.", "The values with spin–orbit coupling rest on a further run, with no atom moved. All the others leave it out. In our tests on six compounds, our DFT code and VASP differed by 0.01 eV per atom on average in the coupling's effect on the formation energy.", "The hull is built from a list of measured and predicted phases of these elements, in the same method. Most of those were relaxed by a learned potential and then loosely by DFT, which in a few left the potential's cell as it was.", "In our tests the cohesive energies of 22 transition metals missed by 0.4 eV per atom on average, and a compound carries its elements' errors in proportion.", "The states at the Fermi level are averaged over about 0.1 eV.", "The formation energy is relative to fcc Ca, fcc Ir and α-Ga.", "Our list of phases has no other structure of this formula, so none was compared."], "values": {"formation_energy_eV_per_atom": -0.552, "energy_above_hull_meV_per_atom": 34, "cohesive_energy_eV_per_atom": 5.41, "band_gap_eV": 0.0, "states_at_fermi_level_per_eV_per_atom": 0.6, "unenhanced_sommerfeld_coefficient_mJ_per_K2_per_mol_of_atoms": 1.41, "density_g_per_cm3": 12.16, "volume_Å3_per_atom": 17.21, "magnetic_order": "none", "formation_energy_with_spin_orbit_eV_per_atom": -0.54, "band_gap_with_spin_orbit_eV": 0.0, "states_at_fermi_level_with_spin_orbit_per_eV_per_atom": 0.73, "dimensions_of_bonding": 3, "is_polar": false, "nearest_neighbours_Å": {"Ir–Ga": 2.51, "Ca–Ga": 3.2}, "neighbours": {"Ca": "6 Ga at 3.20 Å, 12 Ir at 3.38 Å and 2 Ca at 3.88 Å", "Ir": "4 Ga at 2.51 Å, 4 Ir at 2.77 Å and 4 Ca at 3.38 Å", "Ga": "6 Ir at 2.51 Å, 3 Ca at 3.20 Å and 3 Ga at 3.20 Å"}, "lowest_mixture_of_other_formulas": [{"formula": "CaIr4Ga4", "space_group": "P4/mmm", "share_of_atoms": 0.6, "formation_energy_eV_per_atom": -0.592, "structure_is_from": "our own calculations"}, {"formula": "Ca3Ir7Ga2", "space_group": "R-3m", "share_of_atoms": 0.4, "formation_energy_eV_per_atom": -0.577, "structure_is_from": "our own calculations"}], "energy_above_that_mixture_meV_per_atom": 34}, "structure": {"cell": {"a": 5.545, "c": 3.877}, "sites": [["Ca", "1a", 0, 0, 0], ["Ir", "3g", 0.5, 0, 0.5], ["Ga", "2c", "1/3", "2/3", 0]], "relaxed_in": "r²SCAN", "before_relaxation": {"source": "a calculated one from the Alexandria database", "space_group": "P6/mmm", "cell": {"a": 5.572, "c": 3.947}, "sites": [["Ca", "1a", 0, 0, 0], ["Ir", "3g", 0.5, 0, 0.5], ["Ga", "2c", "1/3", "2/3", 0]]}}, "notes_on_the_results": {"notes": ["The relaxed crystal is itself among the listed phases, one from Alexandria.", "No lower state came from starting with parallel or opposed spins."]}, "run_times": {"relaxation_and_ground_state": ["The learned potential PET-MAD, first guess at the structure, which DFT may not use (6 atoms): 12 s on 4 vCPUs (AMD EPYC).", "Our DFT code, r²SCAN single point, 11 runs: from 7 s (6 atoms, 441 k-points, light settings) to 16 s (6 atoms, 441 k-points, spin-polarised, light settings) on 4 vCPUs (AMD EPYC), summing to 1.9 min.", "Our DFT code, r²SCAN single point, 3 runs (12 atoms, spin-polarised, light settings): from 11 s (245 k-points) to 18 s (240 k-points) on 16 vCPUs (AMD EPYC), summing to 42 s.", "Our DFT code, r²SCAN relaxation (6 atoms, 490 k-points, 5 steps): 12 s on 4 vCPUs (AMD EPYC).", "Our DFT code, r²SCAN relaxation (6 atoms, 1,053 k-points, 4 steps): 12 s on 16 vCPUs (AMD EPYC).", "Our DFT code, r²SCAN single point with band energies (6 atoms, 490 k-points, bands at 185 k-points): 11 s on 4 vCPUs (AMD EPYC).", "Our DFT code, r²SCAN single point with density of states (6 atoms, 216 k-points, 1,728-point k-mesh for the density of states): 12 s on 4 vCPUs (AMD EPYC).", "Our DFT code, r²SCAN+SOC single point with density of states (6 atoms, 216 k-points, 1,728-point k-mesh for the density of states): 16 s on 16 vCPUs (AMD EPYC).", "Together these used 29 vCPU-minutes."]}}